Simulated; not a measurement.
{"formula": "Cs2PbMgI6", "space_group": "Fm-3m", "property": "electric field gradients and quadrupole couplings", "method": {"name": "r²SCAN+rVV10", "program": "dft", "known_error": "In our tests on 74 crystals, 83 quadrupole couplings of various elements lay typically 10% from the measured ones, and within 25% four times in five, though small ones can be far off."}, "notes": ["The gradients are for atoms at rest. Vzz is the tensor's principal value of largest size. A coupling is the size of eQVzz/h, for the isotope's tabulated quadrupole moment Q (Stone, IAEA, INDC(NDS)-0833, 2021).", "Spin–orbit coupling is left out, which can move the gradients at and beside Pb and I. In our tests it moved some heavy elements' by next to nothing, and Bi's in Bi₂Se₃ by over half.", "The remaining notes are on the crystal's structure and ground state.", "Without spin–orbit coupling, the gap in r²SCAN+rVV10 of a halide of Tl or Pb is typically about 10% too narrow.", "With spin–orbit coupling a gap in r²SCAN+rVV10 is usually too narrow, so it needn't be nearer the real one than the gap without."], "structure": {"cell": {"a": 12.076}, "sites": [["Cs", "8c", 0.25, 0.25, 0.25], ["Pb", "4a", 0, 0, 0], ["Mg", "4b", 0.5, 0.5, 0.5], ["I", "24e", 0.2604, 0, 0]], "relaxed_in": "r²SCAN+rVV10", "starting_structure": "a calculated one from the Alexandria database"}, "values": {"sites": {"Cs": {"Vzz_1e21_V_per_m2": 0.0}, "Pb": {"Vzz_1e21_V_per_m2": 0.0}, "Mg": {"Vzz_1e21_V_per_m2": 0.0}, "I": {"Vzz_1e21_V_per_m2": 30.9, "asymmetry": 0.0, "Vzz_axis": "along ⟨100⟩ (along its bonds to Mg and Pb)", "isotope": "127I", "quadrupole_coupling_size_MHz": 514, "highest_NQR_line_MHz": 154}}}, "ground_state": {"method": "r²SCAN+rVV10", "program": "dft", "energy_above_hull_meV_per_atom": 49, "magnetic_order": "none"}, "notes_on_the_results": {"notes": ["Among the atoms of I, Vzz lies along 3 different directions.", "By Löwdin's projections, I's p orbital along the axis of Vzz holds 1.70 electrons, and the two across it 1.89 each on average. These counts move charge from anions to cations, so they compare only between sites with like neighbours, and to about 0.03 electron. In our tests an imbalance of under 0.2 electron followed the gradient poorly."]}, "run_times": {"this_property": ["r²SCAN+rVV10 single point with electric field gradients (10 atoms, 5×5×5 k-mesh): 27 s on 4 vCPUs (Intel Xeon).", "r²SCAN+rVV10 single point (10 atoms, 5×5×5 k-mesh): 30 s on 4 vCPUs (Intel Xeon).", "Together these used 3.8 vCPU-minutes."]}}